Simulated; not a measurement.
{"formula": "CdRhTeO6", "space_group": "P-31c", "property": "effective masses", "method": {"name": "r²SCAN without spin–orbit coupling or phonons, as the bare bands' conductivity masses, averaged over each edge's carriers at 300 K", "program": "The DFT code and BoltzTraP2 26.3.1"}, "notes": ["A carrier's mass is the harmonic mean over directions.", "The distance to the next band is the least at one k-point, among the states within 0.1 eV of the edge.", "The masses are averaged over magnetic domains.", "A density-of-states mass is that of one band with both spins which would hold as many carriers.", "Spin–orbit coupling on its heavy atoms can change the masses markedly.", "The moments are held in their order, which a real crystal may have lost at 300 K. Another order, even of nearly the same energy, can halve or double a heavy mass.", "Coordinates of k are in the reciprocal axes of the conventional cell.", "The remaining notes are on the crystal's structure and ground state.", "The magnetic orders were compared without spin–orbit coupling, which is strong on Rh, and can change which is lowest.", "r²SCAN can choose the wrong magnetic order, or give one to a crystal that really has none."], "caution": "Some of these results are doubtful; see the notes after them.", "values": {"electron_mass_mₑ": 6.1, "electron_masses_by_direction_mₑ": {"in the ab plane": 4.8, "along c": 13}, "electron_density_of_states_mass_mₑ": 6.9, "effective_density_of_conduction_states_at_300_K_per_cm3": 4.5e+20, "conduction_bottom_at": "Γ", "distance_to_the_next_conduction_band_of_its_spin_eV": 0.0, "distance_to_the_conduction_bottom_of_the_other_spin_eV": 1.79, "hole_mass_mₑ": 3.6, "hole_masses_by_direction_mₑ": {"in the ab plane": 2.8, "along c": 8.6}, "hole_density_of_states_mass_mₑ": 5.8, "effective_density_of_valence_states_at_300_K_per_cm3": 3.5e+20, "valence_top_at": "near k = (0.56, −0.28, 0.29)", "distance_to_the_next_valence_band_of_its_spin_eV": 0.0, "distance_to_the_valence_top_of_the_other_spin_eV": 0.18}, "structure": {"cell": {"a": 5.18, "c": 9.615}, "sites": [["Cd", "2b", 0, 0, 0], ["Rh", "2c", "1/3", "2/3", 0.25], ["Te", "2d", "2/3", "1/3", 0.25], ["O", "12i", 0.0063, 0.3678, 0.6393]], "relaxed_in": "r²SCAN", "starting_structure": "a calculated one from the Alexandria database"}, "ground_state": {"method": "r²SCAN", "program": "dft", "energy_above_hull_meV_per_atom": 19, "magnetic_order": "ferromagnetic"}, "notes_on_the_results": {"notes": ["HSE06 puts the valence top at M, so the holes' masses may differ from these.", "The gap of these bands, 0.22 eV, is well under HSE06's, 1.62, but HSE06 can overstate the gaps of such compounds, so either may be the nearer.", "The real crystal may be a metal, without these band edges.", "The remaining notes are on the crystal's structure and ground state.", "A distortion to a lower symmetry strains the crystal by up to 1.0% and shifts atoms by up to 0.05 Å, which is averaged out in the structure that is given.", "Without a U, the gap in r²SCAN of a compound with moments on an open d shell can be several times too narrow."], "on_the_method": {"known_error": "We have no test on magnets or on bands as narrow as its electrons' and holes', whose masses depend strongly on the functional, and whose real carriers often hop as small polarons."}}, "run_times": {"this_property": ["r²SCAN single point with band energies, 6 runs (18 atoms, 180 k-points, spin-polarised): from 27 s (bands at 2 k-points) to 92 s (bands at 287 k-points) on 16 vCPUs (Intel Xeon), summing to 6.3 min.", "BoltzTraP2, band interpolation and Boltzmann transport (18 atoms, 10 bands, 588 irreducible k-points): 7 s on 4 vCPUs (AMD EPYC).", "Together these used 1.7 vCPU-hours."]}}